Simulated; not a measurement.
{"formula": "SrZrN2", "space_group": "P4/nmm", "property": "effective masses", "method": {"name": "r²SCAN without spin–orbit coupling or phonons, as the bare bands' conductivity masses, averaged over each edge's carriers at 300 K", "program": "The DFT code and BoltzTraP2 26.3.1", "known_error": "In our tests against HSE06 with spin–orbit coupling, r²SCAN's mean masses were 8% off for the electrons of 12 semiconductors and 13% off for the holes of nine, which were mostly too light."}, "notes": ["A carrier's mass is the harmonic mean over directions.", "The distance to the next band is the least at one k-point, among the states within 0.1 eV of the edge.", "Values are capped at 50 mₑ. A heavier mass is only rough, and the interpolation's noise can make it far too light.", "The remaining notes are on the crystal's structure and ground state.", "The gap in r²SCAN is typically 20 to 30% too narrow, by our tests."], "structure": {"origin_choice": 2, "cell": {"a": 4.056, "c": 8.275}, "sites": [["Sr", "2c", 0.25, 0.25, 0.3579], ["Zr", "2c", 0.25, 0.25, 0.9052], ["N", "2a", 0.75, 0.25, 0], ["N", "2c", 0.25, 0.25, 0.6626]], "relaxed_in": "r²SCAN", "starting_structure": "a calculated one from the Materials Project"}, "values": {"electron_mass_mₑ": 0.37, "electron_masses_by_direction_mₑ": {"in the ab plane": 0.25, "along c": "over 50"}, "electron_density_of_states_mass_mₑ": 1.1, "effective_density_of_conduction_states_at_300_K_per_cm3": 2.9e+19, "conduction_bottom_at": "Γ", "distance_to_the_next_conduction_band_eV": 0.89, "hole_mass_mₑ": 0.69, "hole_masses_by_direction_mₑ": {"in the ab plane": 0.48, "along c": 4.8}, "hole_density_of_states_mass_mₑ": 1.8, "effective_density_of_valence_states_at_300_K_per_cm3": 6.2e+19, "valence_top_at": "Γ", "distance_to_the_next_valence_band_eV": 0.0}, "ground_state": {"method": "r²SCAN", "program": "dft", "energy_above_hull_meV_per_atom": 0, "magnetic_order": "none"}, "notes_on_the_results": {"notes": ["Electrons, whose edge lies at Γ: 0.25 mₑ in the ab plane and 860 along c, with a harmonic mean of 0.37. Their density-of-states mass, with all bands and valleys, is 1.09 mₑ. At the edge's own wavevector, the next band lies 0.93 eV higher. Among the states within 0.1 eV of the edge, that vertical distance falls to about 0.89 eV.", "Two bands meet at the valence top."]}, "run_times": {"this_property": ["r²SCAN single point with band energies, 4 runs (8 atoms, 64 k-points): from 7 s (bands at 2 k-points) to 11 s (bands at 163 k-points) on 4 vCPUs (AMD EPYC), summing to 39 s.", "r²SCAN single point with band energies, 3 runs (8 atoms, 64 k-points): from 5 s to 9 s (both of those: bands at 320 k-points) on 16 vCPUs (AMD EPYC), summing to 22 s.", "BoltzTraP2, band interpolation and Boltzmann transport (8 atoms, 5 bands, 535 irreducible k-points): 18 s on 4 vCPUs (Intel Xeon).", "Together these used 9.7 vCPU-minutes."]}}